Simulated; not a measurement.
{"formula": "Ca2YAg2", "space_group": "P4/mbm", "property": "Bader charges", "method": {"name": "r²SCAN, with Bader's analysis of the density", "program": "our DFT code", "known_error": "In our tests on over 100 crystals, our DFT code's and VASP's mean charges of an element differed by 0.01 e in the median, and by about 0.3 e at most, in perchlorates, where our DFT code's match a calculation with all the electrons."}, "notes": ["A Bader charge is not an oxidation state: in a salt it's usually smaller, and in an alloy it also counts how the atoms share the space.", "Our own script averages the atoms' charges, and gives any maximum of the density on a bond between two like atoms of a non-metal or metalloid to those atoms.", "Electrons between the atoms, as in an electride, count as an atom's unless the density has a maximum there."], "values": {"mean_charges_e": {"Ca": 1.32, "Y": 0.73, "Ag": -1.68}, "mean_basin_volumes_Å3": {"Ca": 16.0, "Y": 30.6, "Ag": 38.1}}, "structure": {"cell": {"a": 7.889, "c": 4.461}, "sites": [["Ca", "4g", 0.1678, 0.6678, 0], ["Y", "2b", 0, 0, 0.5], ["Ag", "4h", 0.3724, 0.8724, 0.5]], "relaxed_in": "r²SCAN", "starting_structure": "a calculated one from the Alexandria database"}, "ground_state": {"method": "r²SCAN", "program": "our DFT code", "energy_above_hull_meV_per_atom": 47, "magnetic_order": "none"}, "run_times": {"this_property": ["Our DFT code, r²SCAN single point with Bader charges (10 atoms, 350 k-points): 29 s on 4 vCPUs (AMD EPYC)."]}}